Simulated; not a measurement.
{"material": "amorphous SiO₂/largely crystalline HfO₂ with an oxide layer of W, at 10.9×10¹⁴ cations/cm²", "family": "thinner and thicker dipole layers between amorphous silica and largely crystalline hafnia", "design": {"dopant": "W", "codopant": null, "share": 50, "cations": 12}, "added_cations_1e14_per_cm2": {"W": 10.88}, "method": "Learned potentials made this structure. NEP89 quenched the two films, and PET-MAD relaxed them, and then, with every mass set to 25 u, melted the middle of the stack at 5000 K, held it at 3200 K for 4.5 ps, cooled it to 1400 K in 9 ps and then to 100 K, and relaxed it. r²SCAN at 500 eV (PAW, Γ point, dipole correction) then relaxed it for up to 12 steps, towards 0.12 eV/Å. Atoms tagged 0 stayed where the potentials put them, and those tagged 2 moved as one body. The undoped stacks' and crystalline oxides' values were calculated beforehand in the DFT code, with the same PAW files. A threshold shift is the vacuum step of a blank, which is the same stack with a layer of HfO₂, less this stack's. Each film's order is measured by the strongest Bragg peak of its outermost 12 cations, which is 1 in a perfect crystal. With only that many atoms, even a glass has a sizeable peak by chance. They are mostly atoms that are held during the melt, so either film can be less ordered nearer the layer. A cell counts only if a chain of bonds to oxygen joins the silica to the hafnia. By our own rule, a bond is within 1.25 times the sum of two covalent radii, or 3.1 Å for Ag, Cd, Hg, Tl, Pb, Bi and Po. This test wasn't applied to the blank's cells, or to those of the check against measurements. The blank's layer has as many cations as this one. What HSE06 adds to the blank is taken from a blank with eight.", "check_against_measurements": "At this dose the method failed its check. With La, Al and Y, mean shifts from the blank were 0.37 V off, where predicting no shift gives 0.29, though the three came out in the measured order. From the stack with no layer, which wasn't the check's zero, they were 0.20 V off. The measured values were interpolated or scaled from other doses, and the other elements and quantities are unchecked at this one. No measured shift was compared for W.", "limits": "There is no silicon channel, gate metal or fixed charge, and the layer was put at the interface by hand. The potentials have no explicit long-range electrostatics. PET-MAD's energies favour large dipoles more than r²SCAN's do, so it probably exaggerates differences between layers. The slab's free faces can set its gap. The melt's height is fixed by an assumed volume for each oxide, which the added thickness mostly repeats.", "zero_of_the_shifts": "The blank only adds HfO₂ to HfO₂, which should shift nothing, yet its vacuum step lies 0.41 ± 0.05 V from that of the stack with no layer, for an unknown cause. So the zero of these shifts is unsure by about that much, and those from the blank were mostly more negative than the measured ones. This layer's mean shift is negative from the blank and positive from the stack with no layer, so the calculation doesn't show which way it moves a threshold.", "threshold_shift_of_all_cells_V": {"mean": -0.392, "standard_error": 0.086, "cells": 108, "mean_from_the_stack_with_no_layer": 0.01}, "r2SCAN": {"vacuum_step_hafnia_less_silica_eV": -0.738, "slab_gap_eV": 2.156, "highest_filled_state_shares": {"O": 0.96, "Si": 0.0, "Hf": 0.04, "W": 0.0}, "lowest_empty_state_shares": {"O": 0.37, "Si": 0.0, "Hf": 0.02, "W": 0.6}, "threshold_shift_V": -1.055, "largest_force_left_eV_per_angstrom": 0.093, "dopants": {"W": {"effective_coordination_number": 4.38, "oxygen_bond_angstrom": 1.824, "share_of_its_oxygens_on_Si": 0.09, "share_of_its_oxygens_on_Hf": 0.55}}, "strongest_Bragg_peak_of_the_outermost": {"Hf": 1.0, "Si": 0.57}, "fewest_bonds_to_cut_to_part_the_films": 4, "Si_O_Si_bridges": 46, "oxygens_on_one_Si": 4, "O_O_bonds": 0}, "structure_from_the_learned_potentials": {"cell_angstrom": [10.5, 10.5, 33.0], "elements": "O O O O O O Si Si Si O O O Si O Si Si Si Si O O O O O Si O O O Si O O Si O O O Si O O O Si O O Si O O O O O Si Si O Si O O O O O Si O O Si O Si O Si Si Si O O Si O O O O Hf Hf O Hf Hf O O Hf O O O Hf O O O O O O O Hf O Hf O O O O O Hf Hf O O O Hf Hf Hf O Hf O Hf O O O Hf O Hf O O O O O Hf O O O O O Hf O O Hf O Hf O O O Hf O O Hf Hf O O W O W W O O O O O O O O O O O O O O W O W O W O W O W O O O O O O O O O W W O O O W O W O O O", "tags": "110011000000110100011000011101011011011011000001000010111000010101010111122221121222212121222121212221222112111121121212212111122212111111112212111111111111111111111111111111111111111111111111", "positions_angstrom": [[6.789, 7.41, 12.366], [2.824, 5.64, 10.528], [2.245, 6.961, 6.033], [9.739, 0.756, 5.246], [9.831, 1.376, 9.734], [7.947, 10.084, 9.031], [4.377, 3.445, 6.814], [8.325, 4.834, 6.595], [2.793, 5.748, 6.961], [3.972, 4.904, 6.182], [1.731, 2.239, 8.885], [9.006, 8.667, 5.574], [2.477, 1.106, 12.44], [7.432, 7.572, 14.951], [6.05, 4.673, 8.823], [7.172, 0.284, 11.879], [5.438, 9.182, 6.651], [8.047, 7.608, 6.371], [8.058, 1.578, 7.017], [1.36, 1.735, 11.463], [2.332, 7.316, 12.483], [2.16, 9.079, 7.784], [0.265, 2.458, 6.823], [9.608, 6.411, 8.606], [4.755, 3.789, 8.375], [6.931, 3.798, 9.872], [0.589, 5.375, 12.109], [9.261, 10.382, 9.97], [3.973, 8.956, 5.975], [8.532, 4.182, 11.827], [6.451, 1.424, 6.895], [7.208, 1.907, 11.898], [3.121, 4.664, 12.767], [10.213, 9.863, 7.454], [9.864, 4.847, 11.155], [0.103, 3.74, 10.243], [1.187, 9.284, 5.376], [5.449, 5.982, 9.607], [4.317, 3.554, 12.871], [9.506, 5.06, 7.707], [9.411, 6.06, 10.165], [2.163, 5.757, 12.002], [5.422, 9.258, 8.294], [1.712, 4.614, 7.433], [3.032, 2.526, 6.701], [6.487, 8.022, 6.244], [5.645, 2.652, 6.183], [3.919, 6.563, 9.755], [9.346, 2.083, 6.157], [3.34, 6.514, 8.274], [2.411, 8.58, 6.248], [6.914, 4.845, 7.442], [3.61, 1.781, 16.532], [8.411, 7.38, 7.98], [0.098, 9.43, 9.851], [6.829, 10.007, 13.266], [0.646, 2.243, 10.098], [0.404, 7.352, 8.377], [8.251, 6.157, 5.658], [1.647, 2.975, 7.455], [6.047, 0.08, 6.091], [3.306, 8.531, 11.969], [5.942, 1.275, 8.428], [7.109, 3.472, 11.452], [10.173, 9.781, 5.832], [6.323, 10.337, 9.15], [8.738, 3.546, 5.673], [6.046, 10.366, 10.748], [0.667, 8.96, 8.397], [5.71, 3.972, 12.158], [3.859, 8.023, 10.507], [3.816, 2.065, 12.424], [8.47, 4.105, 18.574], [2.039, 4.369, 26.221], [9.036, 4.363, 26.227], [0.287, 0.228, 25.93], [0.292, 6.953, 27.323], [7.416, 3.532, 23.517], [0.76, 4.816, 18.758], [7.29, 5.478, 25.943], [8.569, 6.334, 21.447], [7.29, 0.229, 25.936], [5.541, 5.809, 27.754], [0.271, 2.95, 25.739], [3.788, 1.7, 27.322], [9.128, 4.351, 24.129], [2.037, 0.56, 27.74], [0.814, 7.251, 17.949], [5.536, 2.997, 27.707], [0.539, 3.306, 22.209], [2.047, 8.253, 27.686], [3.806, 8.202, 25.734], [0.283, 1.701, 27.322], [6.74, 10.046, 22.213], [3.797, 6.955, 27.322], [7.101, 6.65, 22.766], [9.043, 8.25, 27.7], [9.499, 7.373, 19.707], [2.043, 5.813, 27.746], [2.03, 3.0, 27.689], [5.542, 9.615, 26.218], [0.451, 5.098, 23.349], [9.039, 0.555, 27.747], [3.792, 0.229, 25.928], [5.547, 8.251, 27.697], [7.311, 8.454, 23.523], [1.127, 6.643, 19.925], [5.542, 4.364, 26.23], [4.792, 1.32, 23.296], [3.836, 3.194, 23.582], [0.045, 5.672, 21.372], [6.392, 5.762, 18.016], [5.534, 0.554, 27.745], [9.635, 6.749, 23.361], [2.184, 4.247, 24.113], [7.286, 1.701, 27.329], [8.199, 1.879, 22.972], [9.038, 9.614, 26.22], [10.194, 0.329, 21.463], [9.045, 5.807, 27.751], [3.796, 2.95, 25.741], [0.706, 8.394, 21.421], [3.794, 5.477, 25.938], [0.296, 8.351, 23.622], [3.7, 9.426, 22.094], [5.514, 4.156, 24.099], [4.989, 0.906, 20.424], [9.03, 2.998, 27.705], [7.284, 2.948, 25.744], [2.04, 9.619, 26.214], [5.412, 9.021, 24.072], [0.288, 5.476, 25.937], [3.495, 8.067, 23.687], [9.058, 9.361, 24.12], [1.872, 3.511, 20.473], [2.522, 5.39, 20.615], [10.417, 9.495, 18.857], [8.275, 6.808, 17.678], [4.472, 1.608, 18.507], [3.145, 2.877, 21.818], [0.286, 8.2, 25.737], [7.294, 6.955, 27.329], [9.52, 2.268, 21.516], [7.296, 8.199, 25.739], [9.205, 1.809, 17.608], [5.072, 0.089, 22.019], [5.829, 7.658, 17.702], [4.618, 8.797, 16.973], [1.972, 1.498, 15.878], [5.805, 3.374, 18.833], [0.035, 2.665, 19.678], [2.013, 9.4, 24.102], [1.742, 6.852, 23.619], [8.661, 10.268, 11.473], [8.955, 5.504, 13.988], [4.506, 8.702, 13.017], [4.839, 5.802, 19.434], [4.087, 10.147, 18.075], [4.656, 5.175, 16.982], [7.904, 2.072, 20.066], [2.447, 5.467, 15.287], [5.024, 6.668, 14.454], [2.664, 10.049, 11.991], [4.147, 5.336, 15.286], [6.477, 0.936, 17.769], [8.123, 0.506, 18.191], [0.894, 2.717, 16.656], [6.191, 8.259, 13.706], [1.952, 1.281, 14.012], [9.808, 9.312, 20.601], [5.489, 8.268, 20.449], [9.702, 7.968, 17.71], [1.457, 10.494, 16.472], [7.186, 5.544, 20.003], [2.801, 7.843, 19.818], [4.587, 3.687, 14.496], [8.556, 9.585, 17.159], [4.202, 6.699, 22.353], [9.757, 4.778, 16.505], [7.113, 5.153, 16.138], [3.292, 7.829, 16.5], [10.086, 3.682, 17.944], [8.553, 6.104, 15.515], [6.006, 3.394, 21.683], [5.383, 9.36, 15.485], [8.578, 8.459, 21.693], [4.257, 7.053, 20.554], [2.898, 2.494, 19.102], [6.96, 3.634, 20.221], [8.133, 10.104, 19.766], [8.399, 4.147, 21.636], [9.846, 7.561, 15.922]]}, "structure_after_r2SCAN": {"cell_angstrom": [10.5, 10.5, 33.0], "elements": "O O O O O O Si Si Si O O O Si O Si Si Si Si O O O O O Si O O O Si O O Si O O O Si O O O Si O O Si O O O O O Si Si O Si O O O O O Si O O Si O Si O Si Si Si O O Si O O O O Hf Hf O Hf Hf O O Hf O O O Hf O O O O O O O Hf O Hf O O O O O Hf Hf O O O Hf Hf Hf O Hf O Hf O O O Hf O Hf O O O O O Hf O O O O O Hf O O Hf O Hf O O O Hf O O Hf Hf O O W O W W O O O O O O O O O O O O O O W O W O W O W O W O O O O O O O O O W W O O O W O W O O O", "tags": "110011000000110100011000011101011011011011000001000010111000010101010111122221121222212121222121212221222112111121121212212111122212111111112212111111111111111111111111111111111111111111111111", "positions_angstrom": [[6.862, 7.432, 12.394], [2.855, 5.641, 10.538], [2.245, 6.961, 6.033], [9.739, 0.756, 5.246], [9.845, 1.375, 9.74], [7.952, 10.094, 9.021], [4.377, 3.445, 6.814], [8.325, 4.834, 6.595], [2.793, 5.748, 6.961], [3.972, 4.904, 6.182], [1.731, 2.239, 8.885], [9.006, 8.667, 5.574], [2.528, 1.124, 12.455], [7.544, 7.618, 14.967], [6.05, 4.673, 8.823], [7.181, 0.292, 11.88], [5.438, 9.182, 6.651], [8.047, 7.608, 6.371], [8.058, 1.578, 7.017], [1.39, 1.708, 11.468], [2.366, 7.323, 12.489], [2.16, 9.079, 7.784], [0.265, 2.458, 6.823], [9.608, 6.411, 8.606], [4.755, 3.789, 8.375], [6.949, 3.804, 9.862], [0.62, 5.383, 12.112], [9.263, 10.384, 9.967], [3.973, 8.956, 5.975], [8.547, 4.201, 11.839], [6.451, 1.424, 6.895], [7.223, 1.918, 11.892], [3.155, 4.678, 12.786], [10.213, 9.863, 7.454], [9.89, 4.85, 11.169], [0.126, 3.729, 10.275], [1.187, 9.284, 5.376], [5.458, 5.987, 9.601], [4.354, 3.57, 12.861], [9.506, 5.06, 7.707], [9.437, 6.05, 10.164], [2.195, 5.766, 12.013], [5.422, 9.258, 8.294], [1.712, 4.614, 7.433], [3.032, 2.526, 6.701], [6.487, 8.022, 6.244], [5.645, 2.652, 6.183], [3.93, 6.573, 9.752], [9.346, 2.083, 6.157], [3.34, 6.514, 8.274], [2.411, 8.58, 6.248], [6.914, 4.845, 7.442], [3.763, 1.827, 16.553], [8.411, 7.38, 7.98], [0.102, 9.432, 9.85], [6.852, 10.029, 13.277], [0.664, 2.233, 10.113], [0.404, 7.352, 8.377], [8.251, 6.157, 5.658], [1.647, 2.975, 7.455], [6.047, 0.08, 6.091], [3.356, 8.533, 11.989], [5.942, 1.275, 8.428], [7.132, 3.483, 11.443], [10.173, 9.781, 5.832], [6.326, 10.338, 9.15], [8.738, 3.546, 5.673], [6.058, 10.37, 10.749], [0.667, 8.96, 8.397], [5.738, 4.003, 12.141], [3.877, 8.028, 10.511], [3.856, 2.094, 12.376], [8.633, 4.134, 18.647], [2.19, 4.318, 26.303], [9.187, 4.312, 26.309], [0.438, 0.177, 26.011], [0.444, 6.902, 27.404], [7.58, 3.548, 23.579], [0.912, 4.875, 18.785], [7.441, 5.427, 26.024], [8.734, 6.347, 21.488], [7.441, 0.178, 26.018], [5.693, 5.758, 27.835], [0.423, 2.898, 25.82], [3.94, 1.649, 27.404], [9.293, 4.336, 24.197], [2.188, 0.509, 27.821], [0.941, 7.301, 17.968], [5.687, 2.946, 27.788], [0.719, 3.338, 22.235], [2.198, 8.202, 27.767], [3.957, 8.151, 25.815], [0.434, 1.65, 27.403], [6.863, 10.049, 22.297], [3.948, 6.904, 27.403], [7.266, 6.645, 22.816], [9.194, 8.199, 27.781], [9.645, 7.417, 19.742], [2.194, 5.762, 27.827], [2.182, 2.948, 27.77], [5.694, 9.563, 26.299], [0.609, 5.09, 23.419], [9.19, 0.503, 27.829], [3.943, 0.178, 26.009], [5.698, 8.2, 27.779], [7.459, 8.44, 23.595], [1.283, 6.682, 19.958], [5.693, 4.313, 26.312], [4.882, 1.299, 23.35], [3.974, 3.18, 23.661], [0.214, 5.707, 21.409], [6.515, 5.814, 18.063], [5.685, 0.503, 27.826], [9.792, 6.737, 23.398], [2.322, 4.216, 24.194], [7.437, 1.65, 27.411], [8.368, 1.914, 22.995], [9.189, 9.563, 26.302], [10.366, 0.376, 21.484], [9.196, 5.756, 27.833], [3.948, 2.899, 25.822], [0.846, 8.423, 21.484], [3.945, 5.426, 26.019], [0.452, 8.33, 23.721], [3.871, 9.389, 22.163], [5.658, 4.116, 24.169], [5.106, 0.912, 20.462], [9.181, 2.947, 27.786], [7.436, 2.896, 25.826], [2.192, 9.567, 26.295], [5.567, 8.968, 24.158], [0.44, 5.424, 26.018], [3.654, 8.031, 23.768], [9.21, 9.327, 24.196], [2.053, 3.56, 20.514], [2.679, 5.444, 20.632], [10.576, 9.518, 18.915], [8.39, 6.863, 17.726], [4.622, 1.637, 18.558], [3.348, 2.979, 21.85], [0.438, 8.149, 25.818], [7.446, 6.903, 27.41], [9.688, 2.311, 21.549], [7.447, 8.148, 25.82], [9.362, 1.855, 17.644], [5.2, 0.092, 22.062], [5.917, 7.677, 17.712], [4.708, 8.831, 16.998], [2.124, 1.545, 15.913], [5.967, 3.392, 18.882], [0.215, 2.714, 19.706], [2.177, 9.363, 24.17], [1.898, 6.827, 23.696], [8.665, 10.27, 11.468], [9.061, 5.52, 14.047], [4.565, 8.655, 13.029], [4.961, 5.817, 19.466], [4.218, 10.19, 18.108], [4.793, 5.146, 17.024], [8.074, 2.107, 20.108], [2.592, 5.465, 15.349], [5.145, 6.66, 14.513], [2.737, 10.062, 12.033], [4.286, 5.302, 15.331], [6.633, 0.977, 17.797], [8.276, 0.557, 18.236], [1.064, 2.777, 16.689], [6.261, 8.269, 13.738], [2.059, 1.325, 14.037], [9.958, 9.339, 20.669], [5.645, 8.272, 20.46], [9.832, 8.012, 17.758], [1.636, 10.548, 16.54], [7.327, 5.584, 20.042], [2.943, 7.889, 19.873], [4.667, 3.664, 14.479], [8.719, 9.635, 17.195], [4.359, 6.692, 22.389], [9.878, 4.833, 16.558], [7.241, 5.201, 16.185], [3.358, 7.883, 16.561], [10.243, 3.728, 17.984], [8.672, 6.162, 15.559], [6.187, 3.396, 21.72], [5.452, 9.383, 15.491], [8.718, 8.484, 21.739], [4.401, 7.074, 20.597], [3.055, 2.532, 19.13], [7.125, 3.673, 20.258], [8.295, 10.149, 19.805], [8.573, 4.184, 21.674], [9.959, 7.6, 15.957]]}, "notes_on_the_results": {"note": "This is one small cell. Its step scatters from cell to cell by 0.6 to 1.2 V, depending on the layer, so only the mean of many is a prediction. A state's shares are as the DFT code divides it among the atoms, and another division would give other shares. In 25 of the 108 cells in the mean, cutting 3 bonds or fewer would part the two films. The other 83 have a mean shift of −0.36 ± 0.10 V."}, "run_times": ["melt and quench of 2 cells with the learned potential PET-MAD, 64 runs (192 atoms): 2,823 to 6,207 s each on 4 vCPUs (AMD EPYC, Intel Xeon).", "r²SCAN relaxation, 128 runs (192 atoms): 179 to 1,510 s each on 16 vCPUs (AMD EPYC, Intel Xeon).", "HSE06 single point, 4 runs (192 atoms): 663 to 1,367 s each on 16 vCPUs (AMD EPYC, Intel Xeon)."]}